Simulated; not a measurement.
{"formula": "MgNb2O6", "space_group": "Pbcn", "property": "point defect", "of": {"defect": "W on Nb's site"}, "method": {"name": "r²SCAN supercell at one k-point, searched from several starting structures in PBEsol, relaxed in VASP, given its energies by single points in our DFT code, corrected for its size, and set against HSE06's band edges, with VASP's changes of energy in a larger supercell of 288 atoms", "program": "VASP 6.6.1 for the supercells' structures, with our DFT code for their energies, our DFT code for the band edges and the permittivity, and pydefect 0.10.1 for the correction", "known_error": "Twenty donors' levels were 0.15 eV from measured ones on average, but the seven deeper than 0.1 eV were 0.4 off and the worst 1.4; formation energies were 0.5 eV off for Schottky and Frenkel pairs, nearly all in halides, and a like calculation of neutral oxygen vacancies was 0.8 eV off; those tests had no larger supercell. All those tests but the oxygen vacancies' had VASP's energies for the supercells, and not our DFT code's. The cells weren't relaxed again in our DFT code, which would usually change the energies only slightly. A capture's relaxation and emission peak are more sensitive to that."}, "notes": ["Charges from +1 to −3 were calculated, in a supercell of 144 atoms whose images lie 11.4 Å apart. There, at one mean-value k-point, away from Γ, VASP relaxed 38 defect structures with PBEsol, and then, with r²SCAN, the best at each charge that the defect held. A relaxation stops, often at its first step in the second functional, once it is predicted to gain under 4 meV more in the first or 8 meV in the second, and that gain is counted. One that runs out of steps may have up to 50 meV left. The size correction (after Kumagai and Oba) uses a static permittivity of 14 to 32 by axis.", "Spin–orbit coupling is left out, though it is strong in the 5d shell of W, so any level or spin that involves that shell is less sure.", "The remaining notes are on the crystal's structure and ground state.", "In a wide-gap oxide of Ti, V, Nb, Ta, Mo or W, the gap in r²SCAN is typically 0 to 15% below the measured edge of absorption, by our tests."], "caution": "Some of these results are doubtful; see the notes after them.", "values": {"host_band_gap_eV": 5.2, "stable_charges": [1, 0, -1, -3], "further_charges_may_be_stable": true, "transition_levels": [{"charges": "+1/0", "above_valence_band_eV": 4.14, "below_conduction_band_eV": 1.05}, {"charges": "0/-1", "above_valence_band_eV": 4.78, "below_conduction_band_eV": 0.41}, {"charges": "-1/-3", "above_valence_band_eV": 4.81, "below_conduction_band_eV": 0.39}], "formation_energy_with_fermi_level_at_valence_band_top_eV": {"+1": -3.55, "0": 0.59, "-1": 5.38, "-3": 14.99}, "formation_energy_with_fermi_level_in_mid_gap_eV": -0.95, "growth_for_these_energies": {"favours_the_defect": "most", "chemical_potentials_from_elements_at_0_K_eV": {"W": 0.0, "Nb": -2.35}, "in_equilibrium_with": ["solid WO₂ from the Materials Project", "solid MgWO₄ from the Materials Project"]}, "unpaired_electrons": {"+1": 0, "0": 1, "-1": null, "-3": 0}, "capture_of_a_carrier": {"charge_before": 0, "captures": "hole", "zero_phonon_line_eV": 4.14, "relaxation_energy_eV": 0.97, "mean_phonon_energy_meV": 82, "huang_rhys_factor": 11.9, "classical_barrier_to_nonradiative_capture_eV": 2.58, "emission_peak_if_radiative_eV": 3.17, "emission_width_at_300_K_eV": 0.69}}, "structure": {"cell": {"a": 14.218, "b": 5.716, "c": 5.028}, "sites": [["Mg", "4c", 0, 0.1655, 0.25], ["Nb", "8d", 0.1597, 0.3161, 0.748], ["O", "8d", 0.0793, 0.1154, 0.5904], ["O", "8d", 0.0958, 0.3948, 0.0714], ["O", "8d", 0.2444, 0.375, 0.4202]], "relaxed_in": "r²SCAN", "starting_structure": "a measured one from the Crystallography Open Database"}, "ground_state": {"method": "r²SCAN", "program": "our DFT code", "energy_above_hull_meV_per_atom": 0, "magnetic_order": "none"}, "notes_on_the_results": {"notes": ["Aligned by the mean electrostatic potential, HSE06's valence-band top lies 0.74 eV below r²SCAN's, and its conduction-band bottom 0.42 eV above r²SCAN's, whose gap is 4.05 eV with the supercell's settings. Unless it is said below, a deep level stays put while those edges move, so its depth changes by that edge's shift.", "The formation energies and levels are from single points in our DFT code with r²SCAN, at the same k-point, on the structures that VASP relaxed: the perfect cell's and the defect's at charges of +1, 0, −1, −2 and −3. The elements' energies are our DFT code's too, as the chemical potentials are. The structures, the spins, the orbitals that decide which states count, the changes in the larger supercell and the relaxation that follows a capture are VASP's. So are r²SCAN's own gap and band edges above, and the energy by which the perfect crystal traps a carrier, which therefore compares only roughly with the energies here.", "With r²SCAN, VASP also relaxed the states that are stable or nearly so in a larger supercell, of 288 atoms whose images lie 15.2 Å apart, and corrected them likewise. That changed their energies by −0.01 eV at +1, 0.00 eV at 0, −0.03 eV at −1, −0.03 eV at −2 and −0.07 eV at −3. The results include those changes, while the structures, the relaxation that follows a capture and any other state's energy are the first cell's. Counting from the valence-band top, the first cell alone gave (+1/0) at 4.13 eV; (0/−1) at 4.82 eV; (−1/−2) at 4.82 eV; (−2/−3) at 4.84 eV.", "The level (−1/−3) takes more than one electron at once, but there the charge −2 lies 0.00 eV higher, so near that a negative U isn't shown.", "At a charge of +1, it has 5 O at 1.78 to 2.01 Å, where Nb had 5 O at 1.80 to 2.08 Å. At a charge of 0, with one unpaired electron and 76% of the atoms' spin on one W, it has 5 O at 1.77 to 2.03 Å, where Nb had 5 O at 1.80 to 2.08 Å. At a charge of −1, with two unpaired electrons and 72% of the atoms' spin on one W and one Nb, it has 6 O at 1.80 to 2.17 Å, where Nb had 6 O at 1.80 to 2.31 Å. At a charge of −3, it has 6 O at 1.94 to 2.19 Å, where Nb had 5 O at 1.80 to 2.08 Å, and lies 0.3 Å off the site.", "At a charge of 0 the defect can capture a hole from the valence-band top, which frees 4.14 eV. The atoms then move, by 1.8 amu^½ Å in mass-weighted distance, and give 0.97 eV to phonons, so the emission peaks at 3.17 eV. Of that relaxation, 0.28 eV is the correction for the cell's size, mostly for the ions' polarisation beyond it. The motion and its forces are only those within the cell. By the forces that set off that motion, the phonons' mean energy is 82 meV, and so the Huang–Rhys factor is 12. That makes the band 0.67 eV wide at half its height in the cold, and 0.69 eV at 300 K. The two states' parabolas cross 2.6 eV up, which is the classical barrier to capture without light. Any error in HSE06's gap passes into these energies. Stiff modes rule the phonons' mean energy, so the Huang–Rhys factor is a lower bound. This isn't the light of a transition within W's own d or f shells, which wasn't calculated. The hole is taken from its band's edge, though by this method it first traps itself in this crystal, by 0.61 eV, which would lower the zero-phonon line by as much. In our tests in GaN, this method's emission peaks were 0.15 to 0.9 eV too low.", "Where W has a partly filled d or f shell, its levels are less sure, since r²SCAN misplaces such a shell. The spin isn't settled, since in the first supercell, with no unpaired electrons the charge of −1 lies only about 0.02 eV higher than with two.", "These numbers aren't settled, and are only for information. With the Fermi level at the valence-band top, the formation energy came out at 10.19 eV at a charge of −2.", "O₂ is taken as no richer than at 1000 K and 1 bar, and all else is at 0 K. With the Fermi level less than 3.55 eV above the valence-band top, or less than 0.20 eV below the conduction-band bottom, its energy is below zero, so it would form until it had pushed the Fermi level back.", "The level (0/−1) lies inside r²SCAN's own conduction band, and would leave the gap if it moved with that edge to HSE06's. The level (−1/−3) lies inside r²SCAN's own conduction band, and would leave the gap if it moved with that edge to HSE06's. By this method, the last electron at a charge of −1 and −3 is bound hardly more deeply, if at all, than one that traps itself in the perfect crystal, which gains 0.65 eV with its self-interaction avoided. So it may belong or pass to the host, and those charges may not be stable. Each charge's spin was chosen at a k-point that splits degenerate levels, and in PBEsol unless another came close there, so a higher one may be the true one. Only the nearest neighbours are listed, so longer bonds may be left out. In such a compound of Nb, HSE06's gap may be too wide as well as too narrow, and the levels' depths err with it. The edges' error also passes into the formation energies of charged states, and of those with a shallow or localised carrier."]}, "run_times": {"this_property": ["Our DFT code, r²SCAN single point (36 atoms, 24 k-points): 10 s on 4 vCPUs (AMD EPYC 9R45).", "Our DFT code, HSE06 single point with band energies (36 atoms, 18 k-points, bands at 6 k-points): 3.7 min on 16 vCPUs (AMD EPYC).", "Our DFT code, r²SCAN single point with band energies (36 atoms, 50 k-points, bands at 4 k-points): 7 s on 16 vCPUs (AMD EPYC).", "Our DFT code, r²SCAN DFPT Γ-point phonons, permittivity and Born charges with their ground state (36 atoms, 24 k-points, further k-points of its own for the field's response): 1.8 min on 16 vCPUs (Intel Xeon).", "pydefect, finite-size charge corrections, 45 runs: 2 to 6 s each on 4 vCPUs, summing to 2.2 min.", "Our DFT code, r²SCAN single point, 6 runs (144 atoms, 1 k-point): from 49 s (charged cell) to 2.7 min on 4 vCPUs (Intel Xeon), summing to 11 min.", "Its runs, timed or not, include those on the perfect crystal, and any on an element, but not those behind its hull of competing phases."]}}